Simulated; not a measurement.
{"material": "amorphous Sb₂₄As₁₈Se₅₈", "family": "selector and phase-change alloys", "design": {"base": "Se", "second": "As", "second_percent": 18, "third": "Sb", "third_percent": 24, "fourth": null, "fourth_percent": 0}, "nominal_atomic_percent": {"As": 18.0, "Sb": 24.0, "Se": 58.0}, "method": "One cell of this glass, which learned potentials quenched from the melt and DFT then relaxed. One cell's values scatter about the glass's. The melts were cooled under a load, which was chosen to bring six trial glasses near their measured densities. So fast a quench leaves more disorder than a real glass has, and the composition may really crystallise or unmix. VASP then calculated the cells in r²SCAN+rVV10 at one k-point, without spin. A cell counts as relaxed if no force is over 0.15 eV/Å. A learned potential proposes how the ions follow a strain or a field, and directions in which it slides are pinned. That can leave one cell's modulus a fifth too high. The moduli are Voigt's averages, an upper bound. Neighbours are counted within 0.4 Å of the sum of their covalent radii but not across four-membered rings, and their means are over the atoms. The mean bond length averages each kind of bond's median. The formation energy is from the elements' crystals and molecules, whose runs had their own cutoff and k-meshes, with no correction. The electrons' responses are plain r²SCAN's. The spectrum is of independent electrons on a finer mesh, with the empty bands raised by HSE06's shift. Tauc's line is fitted where α is 100,000 to 400,000 per cm. The index is at 1550 nm, from that spectrum alone. The index leaves out the defects' absorption, below the Tauc gap or under 0.25 eV in r²SCAN. A nearly gapless cell's index can be a fifth from the others'.", "check_against_measurements": {"summary": "Against measurements on chalcogenide films and glasses, this method's mean error, and its root-mean-square error in a change, were: density 3% low and 4% (32 cases, and 1 with no value); Young's modulus 14% low and 20% (32 cases); index 7% high and 11% (18 cases); dielectric constant κ 4% high and 24% (8 cases, and 2 with no value); Tauc gap 22% low and 29% (27 cases). Over amorphous materials of all sorts, they were 1% high and 2% for 50 bond lengths, and 1% high and 13% for 53 coordination numbers. Between like materials the Tauc gap did no better than predicting no change. There were too few cases to judge dielectric constant κ. No formation energy or thermal conductivity was compared.", "properties": {"density": {"bar": "met", "least_change_taken_as_resolved": "10%"}, "Young's modulus": {"bar": "missed, with an error in a change of 20%, against a bar of 13% and 44% for predicting no change", "least_change_taken_as_resolved": "22%"}, "refractive index": {"bar": "missed, with an error in a change of 11%, against a bar of 3.5% and 22% for predicting no change", "least_change_taken_as_resolved": "13%"}, "mean bond length": {"bar": "missed, with an error in a change of 2.7% among films, against a bar of 2% and 22% for predicting no change", "least_change_taken_as_resolved": "4%"}, "mean coordination number": {"bar": "missed, with an error in a change of 13% (15% among films), against a bar of 10% and 69% for predicting no change", "least_change_taken_as_resolved": "17%"}}, "failed": {"Tauc gap, between like materials": "an error in a change of 29%, against a bar of 9% and 24% for predicting no change"}}, "atoms_in_the_cell": {"As": 18, "Sb": 24, "Se": 58}, "density_g_per_cm3": 4.875, "youngs_modulus_gpa": 14.868, "mean_coordination": 2.52, "mean_bond_length_angstrom": 2.558, "formation_energy_ev_per_atom": -0.119, "bulk_modulus_gpa": 14.651, "shear_modulus_gpa": 5.586, "failures": [], "structure_from_the_learned_potential": {"cubic_cell_side_angstrom": 14.482, "positions_angstrom": {"As": [[8.515, 5.102, 1.839], [8.502, 12.084, 10.073], [5.448, 6.139, 3.862], [10.902, 5.407, 9.243], [11.534, 3.699, 1.06], [2.331, 6.059, 5.565], [10.962, 11.295, 3.121], [9.824, 3.198, 2.811], [6.516, 7.193, 0.212], [13.878, 5.805, 2.671], [7.39, 13.623, 11.742], [9.64, 14.246, 12.626], [12.98, 0.042, 13.541], [11.237, 12.133, 7.6], [6.677, 12.523, 4.478], [7.497, 0.534, 7.041], [0.848, 7.926, 4.922], [11.541, 10.06, 10.517]], "Sb": [[14.205, 5.553, 10.814], [1.005, 2.729, 1.397], [7.721, 5.441, 9.985], [3.281, 11.538, 4.71], [3.483, 5.771, 0.641], [6.143, 13.241, 0.962], [7.743, 2.369, 13.718], [0.274, 13.594, 6.874], [5.783, 1.854, 10.124], [3.448, 3.436, 7.521], [2.566, 13.832, 0.315], [5.384, 2.224, 3.512], [0.875, 14.007, 10.764], [3.908, 5.282, 11.317], [2.57, 9.426, 8.011], [3.458, 10.686, 11.751], [12.882, 14.372, 3.732], [12.117, 2.076, 10.375], [13.03, 10.77, 14.297], [13.818, 3.108, 6.832], [8.584, 4.684, 5.929], [6.646, 8.784, 11.041], [1.544, 9.097, 1.323], [7.851, 10.288, 1.546]], "Se": [[1.277, 6.914, 14.401], [11.106, 7.902, 11.497], [10.279, 11.483, 0.818], [3.262, 2.755, 10.217], [2.833, 11.941, 7.312], [5.605, 10.382, 4.884], [13.259, 6.656, 4.838], [3.027, 3.947, 13.358], [1.802, 0.623, 2.612], [12.305, 4.165, 11.912], [11.85, 6.053, 1.354], [10.127, 13.654, 9.218], [14.171, 12.309, 4.677], [7.652, 12.665, 6.687], [9.21, 1.873, 11.47], [7.747, 6.68, 4.414], [13.517, 9.358, 1.98], [6.582, 11.899, 13.206], [4.589, 13.782, 4.682], [9.41, 4.426, 14.057], [4.891, 7.974, 12.847], [9.669, 6.534, 7.455], [5.284, 10.606, 9.815], [6.754, 3.604, 8.464], [5.973, 7.135, 9.148], [9.048, 9.996, 3.859], [3.945, 11.841, 1.33], [4.794, 0.82, 0.086], [10.875, 3.147, 8.314], [5.705, 8.502, 2.015], [0.013, 2.451, 9.24], [4.295, 7.473, 5.539], [9.098, 0.468, 0.419], [8.563, 8.409, 14.389], [0.492, 1.258, 12.726], [13.067, 6.212, 8.591], [1.202, 10.689, 13.804], [13.563, 3.375, 3.112], [2.087, 5.68, 7.935], [5.193, 0.539, 7.916], [10.512, 9.946, 8.332], [2.718, 4.274, 2.62], [1.71, 2.219, 6.007], [6.29, 4.595, 12.043], [3.221, 13.315, 11.662], [10.446, 13.514, 3.949], [1.455, 9.816, 10.304], [6.459, 3.81, 1.597], [7.549, 1.189, 4.632], [13.476, 12.05, 8.536], [12.565, 0.777, 6.349], [13.631, 13.117, 0.97], [10.824, 4.335, 4.642], [13.212, 12.853, 11.831], [9.712, 10.937, 11.817], [5.355, 4.107, 5.281], [13.302, 7.562, 12.265], [0.215, 9.104, 6.891]]}}, "structure_relaxed_by_dft": {"cubic_cell_side_angstrom": 14.446, "positions_angstrom": {"As": [[8.354, 5.15, 1.967], [8.396, 12.039, 10.136], [5.45, 6.18, 3.927], [10.95, 5.459, 9.155], [11.608, 3.476, 1.208], [2.352, 6.041, 5.567], [11.111, 11.438, 3.272], [10.166, 2.58, 3.092], [7.178, 6.903, 0.54], [13.76, 5.946, 2.675], [7.392, 13.508, 11.96], [9.649, 14.114, 12.819], [13.063, 0.101, 13.172], [11.046, 12.201, 7.547], [6.548, 12.536, 4.524], [7.395, 0.503, 7.072], [0.831, 7.906, 4.946], [11.44, 10.067, 10.455]], "Sb": [[14.239, 5.471, 10.823], [1.152, 2.943, 1.173], [7.883, 5.064, 10.06], [3.006, 11.521, 4.64], [3.613, 5.903, 0.465], [5.949, 13.179, 1.13], [7.705, 2.321, 13.842], [0.334, 13.739, 6.687], [5.478, 1.583, 10.138], [3.276, 3.222, 7.514], [2.419, 13.78, 0.138], [5.215, 2.289, 3.659], [1.192, 14.105, 10.537], [4.201, 5.347, 11.078], [2.574, 9.459, 7.999], [3.434, 10.644, 11.713], [12.037, 0.576, 3.538], [12.033, 2.071, 10.395], [12.837, 10.919, 14.122], [13.566, 3.217, 6.76], [8.585, 4.669, 6.018], [6.464, 8.55, 11.256], [1.415, 9.126, 1.187], [8.007, 10.189, 1.893]], "Se": [[1.264, 6.867, 14.316], [11.185, 7.867, 11.418], [10.358, 11.525, 0.968], [2.971, 2.33, 10.109], [2.958, 11.925, 7.263], [5.613, 10.375, 4.662], [13.19, 6.645, 4.897], [3.106, 4.099, 13.109], [1.695, 0.77, 2.354], [12.208, 4.218, 11.861], [11.664, 5.868, 1.448], [10.069, 13.63, 9.35], [0.406, 12.708, 4.402], [7.482, 12.585, 6.765], [9.231, 1.779, 11.65], [7.744, 6.694, 4.523], [13.327, 9.351, 1.737], [6.641, 11.739, 13.41], [4.408, 13.754, 4.573], [9.407, 4.331, 14.255], [4.178, 7.667, 12.299], [9.922, 6.554, 7.235], [5.36, 10.423, 9.842], [6.488, 3.462, 8.589], [6.449, 7.042, 9.148], [9.452, 9.888, 4.076], [3.722, 11.797, 1.31], [4.751, 0.76, 0.081], [10.76, 3.136, 8.329], [5.999, 8.321, 2.1], [14.303, 2.343, 9.074], [4.222, 7.579, 5.507], [9.01, 0.391, 0.626], [9.04, 8.411, 0.327], [0.675, 1.326, 12.524], [13.18, 6.127, 8.546], [1.102, 10.757, 13.665], [13.713, 3.496, 2.978], [2.088, 5.587, 7.916], [5.079, 0.395, 7.841], [10.345, 10.0, 8.289], [2.807, 4.421, 2.496], [1.507, 2.313, 5.826], [6.49, 4.718, 12.19], [3.45, 13.271, 11.62], [10.037, 13.487, 4.021], [1.377, 10.108, 10.192], [6.382, 3.704, 1.676], [7.448, 1.268, 4.704], [13.344, 12.036, 8.196], [12.454, 0.821, 6.178], [13.473, 13.272, 0.77], [10.809, 4.18, 4.743], [13.451, 12.866, 11.499], [9.56, 10.736, 11.812], [5.238, 4.187, 5.431], [13.405, 7.602, 12.151], [0.214, 9.156, 6.875]]}}, "run_times": ["melt and quench on a learned NEP in LAMMPS, and an anneal on PET-MAD-S 1.6, 6 runs (100 atoms): 737 to 1,560 s each on 4 vCPUs (AMD EPYC, Intel Xeon).", "r²SCAN+rVV10 relaxation in VASP, 6 runs (100 atoms): 633 to 2,528 s each on 16 vCPUs (AMD EPYC, Intel Xeon).", "r²SCAN response to a field in VASP, 4 runs (100 atoms): 945 to 2,814 s each on 16 vCPUs (AMD EPYC, Intel Xeon).", "r²SCAN+rVV10 force constants in VASP, 4 runs (100 atoms): 408 to 772 s each on 16 vCPUs (AMD EPYC, Intel Xeon).", "r²SCAN+rVV10 elastic constants in VASP, 6 runs (100 atoms): 617 to 832 s each on 16 vCPUs (AMD EPYC, Intel Xeon).", "HSE06 levels in VASP, 4 runs (100 atoms): 166 to 289 s each on 16 vCPUs (AMD EPYC, Intel Xeon).", "r²SCAN optical spectrum in VASP, 4 runs (100 atoms): 345 to 488 s each on 16 vCPUs (AMD EPYC, Intel Xeon)."]}